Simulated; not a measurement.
{"formula": "Y2ScZrSb4", "space_group": "P2/m", "property": "Bader charges", "method": {"name": "r²SCAN+rVV10, with Bader's analysis of the density", "program": "our DFT code", "known_error": "In our tests on over 100 crystals, our DFT code's and VASP's mean charges of an element differed by 0.01 e in the median, and by about 0.3 e at most, in perchlorates, where our DFT code's match a calculation with all the electrons."}, "notes": ["A Bader charge is not an oxidation state: in a salt it's usually smaller, and in an alloy it also counts how the atoms share the space.", "Our own script averages the atoms' charges, and gives any maximum of the density on a bond between two like atoms of a non-metal or metalloid to those atoms.", "Electrons between the atoms, as in an electride, count as an atom's unless the density has a maximum there.", "The values leave out spin–orbit coupling."], "structure": {"cell": {"a": 7.345, "b": 4.236, "c": 7.36, "beta": 109.28}, "sites": [["Y", "1a", 0, 0, 0], ["Y", "1e", 0.5, 0.5, 0], ["Sc", "1f", 0, 0.5, 0.5], ["Zr", "1g", 0.5, 0, 0.5], ["Sb", "2m", 0.2448, 0, 0.7349], ["Sb", "2n", 0.2544, 0.5, 0.2645]], "relaxed_in": "r²SCAN+rVV10", "starting_structure": "a calculated one from the Alexandria database"}, "values": {"mean_charges_e": {"Y": 1.69, "Sc": 1.58, "Zr": 1.58, "Sb": -1.64}, "mean_basin_volumes_Å3": {"Y": 16.6, "Sc": 12.3, "Zr": 16.4, "Sb": 38.5}}, "ground_state": {"method": "r²SCAN+rVV10", "program": "our DFT code", "energy_above_hull_meV_per_atom": 28, "magnetic_order": "none"}, "run_times": {"this_property": ["Our DFT code, r²SCAN+rVV10 single point with Bader charges (8 atoms, 384 k-points): 14 s on 16 vCPUs (AMD EPYC)."]}}